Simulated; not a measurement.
{"material": "monolayer GeSe on 1T-TaS₂", "family": "contacts to monolayer semiconductors", "design": {"channel": "GeSe", "contact": "1T-TaS2", "face": null}, "system": "monolayer GeSe on 1T-TaS₂", "channel": "GeSe", "contact": "1T-TaS₂", "contact_structure": "1T", "contact_face": "(0001)", "method": "One unstrained sheet on a slab of the contact, relaxed in r²SCAN+rVV10 by our DFT code, with 0.1 eV of Gaussian smearing, from a structure that the learned potential PET-MAD had chosen and relaxed. The Fermi level and the electrostatic potential are from r²SCAN+rVV10 single points in our DFT code. The work of separation is from r²SCAN+rVV10 single points on the whole and its two parts, in our DFT code. The free sheet's HSE06 band edges, from our DFT code, with corrections for spin–orbit coupling and the k-mesh from r²SCAN+rVV10 in VASP 6.6.1 (our patched build), are placed by the electrostatic potential at the sheet's innermost atoms. The values are the cells' weighted mean. The contact's top face has distorted and its underside hasn't, so the change in the vacuum level is counted from that top face, with the sheet removed and the contact's atoms left in place. That face's work function is from a single point on each bare slab, in r²SCAN+rVV10 in our DFT code, and wasn't checked against experiment.", "check_against_measurements": {"summary": "Against published spectra of 18 monolayers on clean conductors (such as those of Bruix et al.), hole barriers were 0.20 eV off (root mean square, and 0.64 at worst), and the change from one channel to another 0.13 eV off, while three monolayer transistors' electron barriers (Xing et al. and Liu et al.) were 0.16 to 0.63 eV under the calculated ones. The change from one contact to another is much less sure: in those spectra it was 0.23 eV off, no better than predicting no change (0.20), and in devices, mostly of thicker flakes that were calculated as one sheet, it was 0.34 eV off against 0.42, a gain that rests on one laboratory's series, with only 5 of 14 large calculated changes measured at half their size or more. One more measured contact gave no result, as its relaxation didn't settle. A later comparison, with one spectrum each of MoSSe, WSSe, PtTe₂, phosphorene, arsenene and PbI₂ (such as that of Sakano et al.), was worse: their hole barriers were 0.38 eV off (0.73 for phosphorene), and a change of channel 0.41 eV, against 0.73 for predicting none. Beyond those, only the dichalcogenides of Mo and W, PtSe₂, InSe and GaSe were compared. The other properties, the metallic compounds and most of the other contacts weren't.", "properties": {"electron barrier": {"bar": "missed, with an error of 0.23 eV in a change of contact in spectra, against 0.20 for predicting no change, though it met the bar in devices and, over all the spectra, for a change of channel", "least_change_taken_as_resolved": "0.45 eV"}, "hole barrier": {"bar": "missed, with an error of 0.23 eV in a change of contact in spectra, against 0.20 for predicting no change, though it met the bar in devices and, over all the spectra, for a change of channel", "least_change_taken_as_resolved": "0.45 eV"}}, "failed": {"a barrier's change between two contacts, against spectra": "an error in a change of 0.23 eV, against a bar of 0.40 and 0.20 for predicting no change, though it beat that against devices"}}, "limits": "This is an ideal, clean and static contact to an undoped sheet, unlike a metal that is evaporated straight onto one. The free sheet's edges are moved rigidly, which leaves out the contact's screening of the gap and the mixing of their states. Barriers read from transistors can be far lower. Only pure Fe, Co and Ni have spin, and no charge density wave is looked for, though a contact's free top layer can relax into one. The sheet can shift one thin slab's work function by up to about 0.3 eV.", "definitions": "The electron barrier is the sheet's conduction edge less the Fermi level, and the hole barrier the Fermi level less its valence edge. The spacing is between the two facing planes of atoms. Each element of the sheet's lower face counts as a plane of its own, and the spacing is to the mean height of whichever lies lower. The work of separation parts the two without letting either relax.", "free_sheet": {"structure": "puckered", "lattice_A": [3.768, 4.628], "ionisation_energy_eV": 5.114, "electron_affinity_eV": 3.244}, "values": {"electron_barrier_eV": 1.743, "hole_barrier_eV": 0.127, "work_function_of_slab_underside_eV": 5.193, "work_function_of_bare_top_face_eV": 5.422, "vacuum_level_change_on_adding_sheet_eV": -0.376, "rigid_work_of_separation_J_per_m2": 0.361, "spacing_between_outer_planes_A": 3.067}, "cells": [{"contact_thickness": "2 layers", "contact_strains": [0.0072, -0.0194], "area_A2": 87.2, "weight": 0.578, "values": {"electron_barrier_eV": 1.739, "hole_barrier_eV": 0.131, "work_function_of_slab_underside_eV": 5.184, "work_function_of_bare_top_face_eV": 5.426, "vacuum_level_change_on_adding_sheet_eV": -0.382, "rigid_work_of_separation_J_per_m2": 0.369, "spacing_between_outer_planes_A": 3.051}, "largest_force_eV_per_A": 0.023, "structure_from_learned_potential": {"cell_A": [[-7.537, 4.628, 0.0], [-3.768, -9.256, 0.0], [0.0, 0.0, 29.15]], "symbols": ["Ge", "Ge", "Se", "Se", "Ge", "Ge", "Se", "Se", "Ge", "Ge", "Se", "Se", "Ge", "Ge", "Se", "Se", "Ge", "Ge", "Se", "Se", "S", "S", "S", "S", "S", "S", "S", "S", "S", "Ta", "Ta", "Ta", "Ta", "Ta", "Ta", "Ta", "Ta", "Ta", "S", "S", "S", "S", "S", "S", "S", "S", "S", "S", "S", "S", "S", "S", "S", "S", "S", "S", "Ta", "Ta", "Ta", "Ta", "Ta", "Ta", "Ta", "Ta", "Ta", "S", "S", "S", "S", "S", "S", "S", "S", "S"], "positions_A": [[-17.993, -8.526, 19.501], [-16.109, -6.23, 22.15], [-17.994, -7.956, 21.972], [-16.109, -5.681, 19.689], [-17.992, -3.945, 19.477], [-16.109, -1.595, 22.101], [-17.99, -3.326, 21.94], [-16.102, -1.015, 19.644], [-14.224, -8.538, 19.502], [-12.336, -6.227, 22.125], [-14.221, -7.958, 21.974], [-12.334, -5.664, 19.665], [-14.229, -3.95, 19.473], [-12.344, -1.588, 22.095], [-14.222, -3.318, 21.936], [-12.341, -1.012, 19.633], [-10.459, -3.919, 19.486], [-8.574, -1.593, 22.12], [-10.458, -3.318, 21.95], [-8.574, -1.037, 19.656], [-2.424, -6.222, 16.282], [-5.891, -6.733, 16.202], [-1.29, -3.144, 16.39], [-4.567, -3.623, 16.385], [-7.904, -4.192, 16.269], [-0.012, -0.028, 16.182], [-3.366, -0.596, 16.358], [-6.691, -1.04, 16.287], [-5.452, 1.982, 16.209], [-2.813, -4.282, 14.77], [-5.968, -4.684, 14.761], [-1.698, -1.381, 14.758], [-4.87, -1.789, 14.752], [-8.03, -2.31, 14.753], [-4.019, -7.161, 14.808], [-3.658, 1.09, 14.698], [-7.185, 0.865, 14.763], [-9.469, -5.337, 14.751], [-4.305, -5.47, 13.154], [-7.653, -6.04, 13.328], [-3.105, -2.448, 13.146], [-6.384, -2.928, 13.133], [-9.761, -3.421, 13.297], [-1.786, 0.657, 13.306], [-5.252, 0.146, 13.23], [-8.519, -0.4, 13.236], [-7.295, 2.749, 13.26], [-2.512, -6.17, 10.05], [-5.862, -6.685, 10.05], [-1.256, -3.085, 10.05], [-4.606, -3.599, 10.05], [-7.955, -4.114, 10.05], [0.0, 0.0, 10.05], [-3.35, -0.514, 10.05], [-6.699, -1.028, 10.05], [-5.443, 2.057, 10.05], [-2.791, -4.285, 8.53], [-6.141, -4.799, 8.53], [-1.535, -1.2, 8.53], [-4.885, -1.714, 8.53], [-8.234, -2.228, 8.53], [-4.047, -7.37, 8.53], [-3.629, 1.371, 8.53], [-6.978, 0.857, 8.53], [-9.491, -5.314, 8.53], [-4.327, -5.485, 7.0], [-7.676, -5.999, 7.0], [-3.07, -2.4, 7.0], [-6.42, -2.914, 7.0], [-9.77, -3.428, 7.0], [-1.814, 0.686, 7.0], [-5.164, 0.171, 7.0], [-8.514, -0.343, 7.0], [-7.258, 2.742, 7.0]]}, "structure_after_dft": {"cell_A": [[-7.537, 4.628, 0.0], [-3.768, -9.256, 0.0], [0.0, 0.0, 29.15]], "symbols": ["Ge", "Ge", "Se", "Se", "Ge", "Ge", "Se", "Se", "Ge", "Ge", "Se", "Se", "Ge", "Ge", "Se", "Se", "Ge", "Ge", "Se", "Se", "S", "S", "S", "S", "S", "S", "S", "S", "S", "Ta", "Ta", "Ta", "Ta", "Ta", "Ta", "Ta", "Ta", "Ta", "S", "S", "S", "S", "S", "S", "S", "S", "S", "S", "S", "S", "S", "S", "S", "S", "S", "S", "Ta", "Ta", "Ta", "Ta", "Ta", "Ta", "Ta", "Ta", "Ta", "S", "S", "S", "S", "S", "S", "S", "S", "S"], "positions_A": [[-17.967, -8.552, 19.306], [-16.093, -6.243, 21.944], [-17.972, -7.982, 21.781], [-16.095, -5.682, 19.487], [-17.971, -3.944, 19.296], [-16.09, -1.603, 21.889], [-17.975, -3.326, 21.76], [-16.079, -1.039, 19.425], [-14.199, -8.548, 19.32], [-12.319, -6.222, 21.903], [-14.199, -7.96, 21.795], [-12.323, -5.672, 19.436], [-14.216, -3.95, 19.293], [-12.316, -1.615, 21.887], [-14.205, -3.331, 21.763], [-12.312, -1.032, 19.427], [-10.438, -3.936, 19.266], [-8.552, -1.623, 21.913], [-10.436, -3.344, 21.744], [-8.552, -1.038, 19.456], [-2.464, -6.203, 16.201], [-5.912, -6.742, 16.19], [-1.323, -3.142, 16.351], [-4.61, -3.64, 16.397], [-7.95, -4.186, 16.244], [-0.029, -0.026, 16.116], [-3.37, -0.606, 16.316], [-6.686, -1.054, 16.208], [-5.471, 1.978, 16.179], [-2.881, -4.214, 14.722], [-5.995, -4.703, 14.743], [-1.686, -1.352, 14.692], [-4.828, -1.859, 14.722], [-8.036, -2.346, 14.7], [-4.06, -7.181, 14.757], [-3.647, 1.109, 14.665], [-7.211, 0.907, 14.725], [-9.469, -5.36, 14.701], [-4.318, -5.457, 13.113], [-7.646, -6.042, 13.284], [-3.092, -2.42, 13.062], [-6.374, -2.926, 13.088], [-9.76, -3.422, 13.249], [-1.791, 0.669, 13.231], [-5.246, 0.125, 13.234], [-8.558, -0.385, 13.23], [-7.282, 2.748, 13.184], [-2.512, -6.17, 10.256], [-5.862, -6.685, 10.256], [-1.256, -3.085, 10.256], [-4.606, -3.599, 10.256], [-7.955, -4.114, 10.256], [0.0, 0.0, 10.256], [-3.35, -0.514, 10.256], [-6.699, -1.028, 10.256], [-5.443, 2.057, 10.256], [-2.791, -4.285, 8.731], [-6.141, -4.799, 8.731], [-1.535, -1.2, 8.731], [-4.885, -1.714, 8.731], [-8.234, -2.228, 8.731], [-4.047, -7.37, 8.731], [-3.629, 1.371, 8.731], [-6.978, 0.857, 8.731], [-9.491, -5.314, 8.731], [-4.327, -5.485, 7.2], [-7.676, -5.999, 7.2], [-3.07, -2.4, 7.2], [-6.42, -2.914, 7.2], [-9.77, -3.428, 7.2], [-1.814, 0.686, 7.2], [-5.164, 0.171, 7.2], [-8.514, -0.343, 7.2], [-7.258, 2.742, 7.2]]}}, {"contact_thickness": "2 layers", "contact_strains": [0.0394, -0.0227], "area_A2": 69.76, "weight": 0.422, "values": {"electron_barrier_eV": 1.748, "hole_barrier_eV": 0.122, "work_function_of_slab_underside_eV": 5.204, "work_function_of_bare_top_face_eV": 5.417, "vacuum_level_change_on_adding_sheet_eV": -0.367, "rigid_work_of_separation_J_per_m2": 0.35, "spacing_between_outer_planes_A": 3.089}, "largest_force_eV_per_A": 0.026, "structure_from_learned_potential": {"cell_A": [[7.537, 4.628, 0.0], [-7.537, 4.628, 0.0], [0.0, 0.0, 29.04]], "symbols": ["Ge", "Ge", "Se", "Se", "Ge", "Ge", "Se", "Se", "Ge", "Ge", "Se", "Se", "Ge", "Ge", "Se", "Se", "S", "S", "S", "S", "S", "S", "S", "Ta", "Ta", "Ta", "Ta", "Ta", "Ta", "Ta", "S", "S", "S", "S", "S", "S", "S", "S", "S", "S", "S", "S", "S", "S", "Ta", "Ta", "Ta", "Ta", "Ta", "Ta", "Ta", "S", "S", "S", "S", "S", "S", "S"], "positions_A": [[-4.27, 10.501, 19.42], [-2.38, 12.799, 22.04], [-4.271, 11.074, 21.888], [-2.384, 13.353, 19.578], [-0.506, 5.849, 19.4], [1.377, 8.178, 22.035], [-0.506, 6.449, 21.862], [1.378, 8.724, 19.571], [-0.499, 10.467, 19.384], [1.38, 12.8, 22.01], [-0.5, 11.07, 21.851], [1.382, 13.384, 19.55], [3.27, 10.447, 19.377], [5.143, 12.806, 22.012], [3.264, 11.077, 21.841], [5.141, 13.378, 19.552], [0.054, 0.11, 16.111], [2.218, 2.719, 16.136], [-0.96, 3.524, 16.187], [-4.165, 4.129, 16.293], [4.37, 5.452, 16.223], [1.248, 6.136, 16.218], [-2.036, 6.719, 16.133], [0.254, 2.086, 14.718], [2.574, 4.68, 14.695], [-0.413, 5.48, 14.643], [-3.875, 5.925, 14.662], [-2.804, 2.802, 14.698], [1.72, 8.076, 14.675], [5.586, 4.073, 14.696], [-1.435, 1.347, 13.188], [0.763, 3.983, 13.173], [-2.377, 4.718, 13.2], [-5.72, 5.386, 13.195], [2.949, 6.654, 13.184], [-0.273, 7.406, 13.24], [3.952, 3.311, 13.142], [0.0, 0.0, 10.002], [2.153, 2.644, 10.002], [-1.077, 3.306, 10.002], [-4.307, 3.967, 10.002], [4.307, 5.289, 10.002], [1.077, 5.95, 10.002], [-2.153, 6.611, 10.002], [0.359, 1.983, 8.504], [2.512, 4.628, 8.504], [-0.718, 5.289, 8.504], [-3.948, 5.95, 8.504], [-2.871, 2.644, 8.504], [1.436, 7.934, 8.504], [5.742, 3.967, 8.504], [-1.436, 1.322, 7.0], [0.718, 3.967, 7.0], [-2.512, 4.628, 7.0], [-5.742, 5.289, 7.0], [2.871, 6.611, 7.0], [-0.359, 7.272, 7.0], [3.948, 3.306, 7.0]]}, "structure_after_dft": {"cell_A": [[7.537, 4.628, 0.0], [-7.537, 4.628, 0.0], [0.0, 0.0, 29.04]], "symbols": ["Ge", "Ge", "Se", "Se", "Ge", "Ge", "Se", "Se", "Ge", "Ge", "Se", "Se", "Ge", "Ge", "Se", "Se", "S", "S", "S", "S", "S", "S", "S", "Ta", "Ta", "Ta", "Ta", "Ta", "Ta", "Ta", "S", "S", "S", "S", "S", "S", "S", "S", "S", "S", "S", "S", "S", "S", "Ta", "Ta", "Ta", "Ta", "Ta", "Ta", "Ta", "S", "S", "S", "S", "S", "S", "S"], "positions_A": [[-4.283, 10.526, 19.26], [-2.392, 12.804, 21.866], [-4.288, 11.082, 21.74], [-2.398, 13.385, 19.41], [-0.527, 5.884, 19.248], [1.367, 8.194, 21.847], [-0.522, 6.469, 21.718], [1.366, 8.736, 19.378], [-0.51, 10.48, 19.203], [1.363, 12.815, 21.814], [-0.513, 11.078, 21.677], [1.366, 13.416, 19.356], [3.252, 10.47, 19.213], [5.128, 12.826, 21.82], [3.246, 11.094, 21.679], [5.128, 13.39, 19.358], [0.067, 0.082, 16.034], [2.188, 2.738, 16.102], [-0.968, 3.516, 16.151], [-4.146, 4.164, 16.23], [4.392, 5.463, 16.168], [1.265, 6.151, 16.187], [-2.028, 6.714, 16.124], [0.182, 2.033, 14.665], [2.605, 4.656, 14.657], [-0.369, 5.466, 14.604], [-3.873, 6.053, 14.628], [-2.793, 2.829, 14.62], [1.794, 8.082, 14.604], [5.55, 4.019, 14.664], [-1.458, 1.338, 13.097], [0.785, 3.971, 13.124], [-2.376, 4.743, 13.172], [-5.712, 5.388, 13.143], [2.96, 6.652, 13.102], [-0.265, 7.4, 13.228], [3.946, 3.321, 13.041], [0.0, 0.0, 10.19], [2.153, 2.644, 10.19], [-1.077, 3.306, 10.19], [-4.307, 3.967, 10.19], [4.307, 5.289, 10.19], [1.077, 5.95, 10.19], [-2.153, 6.611, 10.19], [0.359, 1.983, 8.685], [2.512, 4.628, 8.685], [-0.718, 5.289, 8.685], [-3.948, 5.95, 8.685], [-2.871, 2.644, 8.685], [1.436, 7.934, 8.685], [5.742, 3.967, 8.685], [-1.436, 1.322, 7.174], [0.718, 3.967, 7.174], [-2.512, 4.628, 7.174], [-5.742, 5.289, 7.174], [2.871, 6.611, 7.174], [-0.359, 7.272, 7.174], [3.948, 3.306, 7.174]]}}], "notes_on_the_results": {"notes": ["in the first cell, the contact's top layer has distorted, by up to 0.24 Å, as in a charge density wave that fits this cell or by the sheet's pull, while the slab's bottom was held flat, so the barriers include any change that this makes in the contact", "in the second cell, the contact's top layer has distorted, by up to 0.28 Å, as in a charge density wave that fits this cell or by the sheet's pull, while the slab's bottom was held flat, so the barriers include any change that this makes in the contact", "in the slab's own method the sheet's valence edge lies at +0.00 eV from the Fermi level, so with 0.1 eV of smearing holes enter that band and hold the Fermi level there; the hole barrier uses HSE06's edge with its spin–orbit shift, which lies at −0.13 eV from that one"]}, "run_times": ["starting structure from the learned potential PET-MAD, 2 runs (58 to 74 atoms): 33 to 56 s each on 16 vCPUs (AMD EPYC, Intel Xeon).", "r²SCAN+rVV10 relaxation in our DFT code, 2 runs (58 to 74 atoms): 234 to 320 s each on 16 vCPUs (AMD EPYC).", "r²SCAN+rVV10 single point in our DFT code (74 atoms): 70 s on 60 vCPUs (AMD EPYC).", "r²SCAN+rVV10 single points on the whole and its two parts in our DFT code, 2 runs (58 to 74 atoms): 85 to 128 s each on 16 vCPUs (AMD EPYC).", "r²SCAN+rVV10 single point in our DFT code (58 atoms): 261 s on 16 vCPUs (Intel Xeon).", "single point in r²SCAN+rVV10, in our DFT code (54 atoms): 67 s on 16 vCPUs (AMD EPYC).", "single point in r²SCAN+rVV10, in our DFT code (42 atoms): 295 s on 8 vCPUs (Intel Xeon)."]}